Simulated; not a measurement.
{"formula": "SnGeTe2", "space_group": "R3m", "property": "self-trapping of a carrier as a small polaron", "of": {"carrier": "electron"}, "method": {"name": "r²SCAN+rVV10 supercell at one k-point, searched from several distortions in PBEsol, with the carrier's self-interaction avoided by taking its energy from an orbital of the distorted, neutral cell and its forces from a run with a twentieth of it, and corrected for the cell's size", "program": "VASP 6.6.1, with our DFT code for the permittivities, and pydefect 0.10.1 for the correction", "known_error": "In 34 cases in oxides and halides, of which only three were free holes, it agreed with measurement on whether a carrier traps itself."}, "notes": ["The values leave out spin–orbit coupling.", "The remaining notes are on the crystal's structure and ground state.", "With spin–orbit coupling a gap in r²SCAN+rVV10 is usually too narrow, so it needn't be nearer the real one than the gap without."], "caution": "Some of these results are doubtful; see the notes after them.", "structure": {"cell": {"a": 4.184, "c": 24.708}, "sites": [["Sn", "3a", 0, 0, 0], ["Ge", "3a", 0, 0, 0.1752], ["Te", "3a", 0, 0, 0.5974], ["Te", "3a", 0, 0, 0.7841]], "relaxed_in": "r²SCAN+rVV10", "starting_structure": "a calculated one from the Alexandria database"}, "values": {"trapping_energy_eV": null}, "ground_state": {"method": "r²SCAN+rVV10", "program": "our DFT code", "energy_above_hull_meV_per_atom": 63, "magnetic_order": "none"}, "notes_on_the_results": {"notes": ["The supercell has 48 atoms, and its images lie 12.0 Å apart. In that cell, at one mean-value k-point, away from Γ, VASP relaxed four starting distortions with PBEsol. In r²SCAN+rVV10, at that k-point, the undistorted cell's lowest empty orbital is 38% on Sn, 36% on Te and 26% on Ge, counting only what lies within spheres about the atoms, which would miss much of it if it is s-like. The electron's level is the energy of the lowest empty orbital of the distorted, neutral cell.", "Self-trapping energy: not settled, since from one starting structure its level reached the other band edge, which a semilocal gap puts too near, and the method can't follow it there.", "No starting structure that finished left the electron localised.", "The remaining notes are on the crystal's structure and ground state.", "Another structure of this formula, one from Alexandria in space group R-3m, lies 27 meV per atom below the crystal.", "In r²SCAN+rVV10, a gap as narrow as this crystal's is often half the real one, or less."]}, "run_times": {"this_property": ["Our DFT code, r²SCAN single point, 2 runs (4 atoms): 3 s (100 k-points) and 6 s (392 k-points) on 4 vCPUs (AMD EPYC).", "Our DFT code, r²SCAN single point with band energies, 5 runs (4 atoms, 242 k-points): from 4 s (bands at 9 k-points) to 9 s (bands at 151 k-points) on 4 vCPUs (AMD EPYC), summing to 32 s.", "Our DFT code, r²SCAN DFPT Γ-point phonons, permittivity and Born charges with their ground state (4 atoms, 242 k-points, 1,024-point k-mesh for the density and further k-points of its own for the field's response): 35 s on 16 vCPUs (AMD EPYC)."]}}